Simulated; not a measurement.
{"formula": "C13H4F5N", "space_group": "P-1", "property": "relaxed structure and formation energy", "method": {"name": "r²SCAN+rVV10", "program": "dft", "known_error": "On molecular and organic crystals with hydrogen in our tests, none with a Hubbard U, it put 14 formation energies 0.1 eV per atom below their measured enthalpies, and made volumes 5% too small, on average. Its competing phases and elements may have used any of our builds. Put on one zero, their energies agreed within 0.13 meV per atom in nine of ten, but about one magnetic run in fifty ended in another state."}, "notes": ["The hull is built from a list of measured and predicted phases of these elements, in the same method. Most of those were relaxed by a learned potential and then loosely by DFT, which in a few left the potential's cell as it was.", "The cohesive energy is relative to free atoms, and not to free molecules.", "An organic compound can lie far above the hull and still keep, since its bonds change only over high barriers.", "The groups are judged by their atoms' distances, and leave out bonds to metals.", "A label such as C1 counts that element's sites, in the structure's order.", "The formation energy is relative to graphite, H₂ molecules, N₂ molecules and F₂ molecules.", "Our list of phases has no other structure of this formula, so none was compared."], "caution": "Some of these results are doubtful; see the notes after them.", "values": {"formation_energy_eV_per_atom": -0.386, "energy_above_hull_meV_per_atom": 323, "cohesive_energy_eV_per_atom": 5.55, "band_gap_eV": 1.93, "gap_is_direct": true, "least_direct_gap_eV": 1.93, "density_g_per_cm3": 1.87, "volume_Å3_per_atom": 10.4, "magnetic_order": "none", "covalent_groups_of_non_metals_per_formula_unit": {"C13H4F5N": 1}, "dimensions_of_bonding": 0, "is_polar": false, "nearest_neighbours_Å": {"C–H": 1.08, "C–F": 1.33, "C–N": 1.33, "C–C": 1.36}, "neighbours": {"C1, C3, C8, C9 and C13": "1 F at 1.33 to 1.35 Å and 2 C at 1.36 to 1.42 Å", "C2 and C4": "3 C at 1.39 to 1.44 Å", "C5 and C7": "1 N at 1.33 to 1.34 Å and 2 C at 1.42 to 1.44 Å", "C6, C10, C11 and C12": "1 H at 1.08 to 1.09 Å and 2 C at 1.36 to 1.42 Å (C–C–C 118 to 120°)", "H1, H2, H3 and H4": "1 C at 1.08 to 1.09 Å", "N": "2 C at 1.33 and 1.34 Å (118° apart)", "F1, F2, F3, F4 and F5": "1 C at 1.33 to 1.35 Å"}, "lowest_mixture_of_other_formulas": [{"formula": "C", "share_of_atoms": 0.536}, {"formula": "NH4(HF)3F", "space_group": "R3c", "share_of_atoms": 0.298, "formation_energy_eV_per_atom": -1.365, "structure_is_from": "the Materials Project"}, {"formula": "CF4", "space_group": "C2/c", "share_of_atoms": 0.147, "formation_energy_eV_per_atom": -2.036, "structure_is_from": "the Materials Project"}, {"formula": "N2", "space_group": "P4_2/mnm", "share_of_atoms": 0.019, "formation_energy_eV_per_atom": -0.047, "structure_is_from": "the Materials Project"}], "energy_above_that_mixture_meV_per_atom": 323}, "measured": ["Measured at 296 K: a = 5.995 Å, b = 8.270 Å, c = 10.721 Å, α = 83.30°, β = 77.44° and γ = 87.40° (Adamson et al., Acta Crystallographica C, 1994; COD 2009774). The relaxed volume is 7.2% smaller. In the measured cell, the relaxed fractional coordinates put every atom but H within 0.11 Å of its measured place, and every H within 0.34 Å. A measured place of H is often rough, above all where it was found with X-rays, which hardly see H and put it too near the atom that it is bonded to.", "Measured: volume 11.20 Å³/atom (296 K, diffraction)."], "structure": {"cell": {"a": 5.864, "b": 8.003, "c": 10.534, "alpha": 81.88, "beta": 78.16, "gamma": 85.31}, "sites": [["C", "2i", 0.0549, 0.3824, 0.2967], ["C", "2i", 0.0756, 0.3046, 0.0804], ["C", "2i", 0.0691, 0.1488, 0.6591], ["C", "2i", 0.0819, 0.228, 0.8672], ["C", "2i", 0.1452, 0.8378, 0.0817], ["C", "2i", 0.1542, 0.9148, 0.2945], ["C", "2i", 0.1498, 0.766, 0.8777], ["C", "2i", 0.1699, 0.3783, 0.1709], ["C", "2i", 0.1655, 0.6885, 0.6611], ["C", "2i", 0.1895, 0.2987, 0.9515], ["C", "2i", 0.1881, 0.2188, 0.7344], ["C", "2i", 0.2586, 0.9096, 0.1666], ["C", "2i", 0.2637, 0.7609, 0.7455], ["H", "2i", 0.2366, 0.9687, 0.361], ["H", "2i", 0.3604, 0.3488, 0.9176], ["H", "2i", 0.3599, 0.2657, 0.6944], ["H", "2i", 0.4269, 0.9629, 0.127], ["N", "2i", 0.2547, 0.835, 0.957], ["F", "2i", 0.1436, 0.4548, 0.3802], ["F", "2i", 0.1675, 0.1357, 0.5333], ["F", "2i", 0.2749, 0.6824, 0.538], ["F", "2i", 0.3748, 0.4506, 0.1314], ["F", "2i", 0.4703, 0.8281, 0.7022]], "relaxed_in": "r²SCAN+rVV10", "before_relaxation": {"source": "a measured one from the Crystallography Open Database", "space_group": "P-1", "cell": {"a": 5.995, "b": 8.27, "c": 10.721, "alpha": 83.3, "beta": 77.44, "gamma": 87.4}, "sites": [["C", "2i", 0.0463, 0.3835, 0.293], ["C", "2i", 0.0722, 0.3069, 0.0796], ["C", "2i", 0.078, 0.1485, 0.6644], ["C", "2i", 0.0847, 0.2285, 0.869], ["C", "2i", 0.1375, 0.8385, 0.0812], ["C", "2i", 0.141, 0.9187, 0.2899], ["C", "2i", 0.1484, 0.7656, 0.8801], ["C", "2i", 0.1598, 0.381, 0.1715], ["C", "2i", 0.1704, 0.6892, 0.6666], ["C", "2i", 0.1858, 0.3011, 0.9536], ["C", "2i", 0.1903, 0.2192, 0.7379], ["C", "2i", 0.2452, 0.9125, 0.1661], ["C", "2i", 0.2635, 0.7595, 0.7489], ["H", "2i", 0.195, 0.954, 0.349], ["H", "2i", 0.329, 0.342, 0.923], ["H", "2i", 0.339, 0.262, 0.709], ["H", "2i", 0.403, 0.963, 0.133], ["N", "2i", 0.2497, 0.8368, 0.9583], ["F", "2i", 0.1302, 0.4552, 0.3773], ["F", "2i", 0.1779, 0.1362, 0.5394], ["F", "2i", 0.2805, 0.6842, 0.5441], ["F", "2i", 0.3655, 0.4522, 0.1323], ["F", "2i", 0.4684, 0.8292, 0.7085]]}}, "notes_on_the_results": {"notes": ["DFT reaches this structure both by itself and after a learned potential has taken the relaxation's first steps. No distortion of lower symmetry was looked for, except any that an order of spins or orbitals brings, so the crystal may be unstable against one.", "Its volume ends 7% smaller than in the measured structure from which it began. The calculation leaves out thermal and zero-point expansion.", "The strongest bonds, judged by their lengths, form separate C₁₃H₄NF₅ groups, and the shortest contact between those is H–F at 2.26 Å. Between atoms other than H it is F–F at 2.83 Å.", "No moments survive from a start with parallel spins.", "The band gap is direct, at Γ. The valence bands are as high at the zone-boundary point k = (0, 0, 0.5), to within 0.01 eV. Here k is in the reciprocal axes of the conventional cell.", "In our tests on crystals of molecules, so narrow a gap in r²SCAN+rVV10 was typically 25 to 40% narrower than HSE06's, which may itself be too narrow."]}, "run_times": {"relaxation_and_ground_state": ["The learned potential PET-MAD, first guess at the structure, which DFT may not use (46 atoms): 49 s on 4 vCPUs (AMD EPYC).", "r²SCAN+rVV10 single point, 2 runs (46 atoms, 24 k-points, spin-polarised): 20 to 27 s each on 16 vCPUs (Intel Xeon).", "r²SCAN+rVV10 relaxation, 5 runs (46 atoms): from 13 s (24 k-points, 2 steps) to 48 s (24 k-points, 16 steps) on 16 vCPUs (Intel Xeon), summing to 2.2 min.", "r²SCAN+rVV10 single point with band energies, 2 runs (46 atoms, 24 k-points): 20 s (bands at 24 k-points) and 30 s (bands at 80 k-points) on 16 vCPUs (Intel Xeon).", "Together these used 65 vCPU-minutes."]}}